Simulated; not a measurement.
{"formula": "Ba4Cu3Al", "space_group": "Pmm2", "property": "electric field gradients and quadrupole couplings", "method": {"name": "r²SCAN", "program": "dft", "known_error": "In our tests on 74 crystals, 83 quadrupole couplings of various elements lay typically 10% from the measured ones, and within 25% four times in five, though small ones can be far off."}, "notes": ["The gradients are for atoms at rest. Vzz is the tensor's principal value of largest size. A coupling is the size of eQVzz/h, for the isotope's tabulated quadrupole moment Q (Stone, IAEA, INDC(NDS)-0833, 2021). A site's number counts its element's sites in the structure's order."], "caution": "Some of these results are doubtful; see the notes after them.", "structure": {"cell": {"a": 5.095, "b": 4.65, "c": 11.153}, "sites": [["Ba", "1a", 0, 0, 0], ["Ba", "1b", 0, 0.5, 0.3028], ["Ba", "1c", 0.5, 0, 0.4855], ["Ba", "1d", 0.5, 0.5, 0.7776], ["Cu", "1a", 0, 0, 0.671], ["Cu", "1b", 0, 0.5, 0.5986], ["Cu", "1c", 0.5, 0, 0.1866], ["Al", "1d", 0.5, 0.5, 0.1071]], "relaxed_in": "r²SCAN", "starting_structure": "a guess, made by putting other elements into a known structure and scaling its cell"}, "values": {"sites": {"Ba1": {"Vzz_1e21_V_per_m2": -6.8, "asymmetry": 0.52, "isotope": "137Ba", "quadrupole_coupling_size_MHz": 38.8, "highest_NQR_line_MHz": 20.3}, "Ba2": {"Vzz_1e21_V_per_m2": 8.51, "asymmetry": 0.64, "isotope": "137Ba", "quadrupole_coupling_size_MHz": 48.5, "highest_NQR_line_MHz": 25.9}, "Ba3": {"Vzz_1e21_V_per_m2": -3.32, "asymmetry": 0.41, "isotope": "137Ba", "quadrupole_coupling_size_MHz": 18.9, "highest_NQR_line_MHz": 9.74}, "Ba4": {"Vzz_1e21_V_per_m2": 3.88, "asymmetry": 0.78, "isotope": "137Ba", "quadrupole_coupling_size_MHz": 22.1, "highest_NQR_line_MHz": 12.1}, "Cu1": {"Vzz_1e21_V_per_m2": -4.03, "asymmetry": 0.91, "Vzz_axis": "along b", "isotope": "63Cu", "quadrupole_coupling_size_MHz": 21.4, "highest_NQR_line_MHz": 12.1}, "Cu2": {"Vzz_1e21_V_per_m2": -4.53, "asymmetry": 0.13, "Vzz_axis": "along b", "isotope": "63Cu", "quadrupole_coupling_size_MHz": 24.1, "highest_NQR_line_MHz": 12.1}, "Cu3": {"Vzz_1e21_V_per_m2": -5.87, "asymmetry": 0.31, "Vzz_axis": "along b", "isotope": "63Cu", "quadrupole_coupling_size_MHz": 31.2, "highest_NQR_line_MHz": 15.9}, "Al": {"Vzz_1e21_V_per_m2": -1.79, "asymmetry": 0.5, "isotope": "27Al", "quadrupole_coupling_size_MHz": 6.34, "highest_NQR_line_MHz": 1.82}}}, "ground_state": {"method": "r²SCAN", "program": "dft", "energy_above_hull_meV_per_atom": 101, "magnetic_order": "none"}, "notes_on_the_results": {"notes": ["By Löwdin's projections, Cu1's d orbitals hold 9.79 electrons, and dxy + dx²−y² − (dxz + dyz)/2 − dz² is +0.01, with z along the axis of Vzz; Cu2's d orbitals hold 9.79 electrons, and dxy + dx²−y² − (dxz + dyz)/2 − dz² is +0.01, with z along the axis of Vzz; Cu3's d orbitals hold 9.75 electrons, and dxy + dx²−y² − (dxz + dyz)/2 − dz² is +0.04, with z along the axis of Vzz. These counts move charge from anions to cations, so they compare only between sites with like neighbours, and to about 0.03 electron. A positive imbalance makes Vzz more positive, but uneven p orbitals, which aren't counted, often outweigh it.", "At Ba1, Ba2, Ba3, Ba4 and Al, a coarser mesh of k-points may change the gradient by up to a quarter, or by 0.04 × 10²¹ V/m² where it is small.", "Where the asymmetry is near 1, Vzz's sign and axis say little."]}, "run_times": {"this_property": ["r²SCAN single point with electric field gradients, 2 runs (8 atoms): 27 s (720 k-points) and 53 s (1,440 k-points) on 16 vCPUs (AMD EPYC).", "r²SCAN single point (8 atoms, 336 k-points): 53 s on 4 vCPUs (AMD EPYC).", "Together these used 25 vCPU-minutes."]}}